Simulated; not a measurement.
{"formula": "In8As7P", "space_group": "F-43m", "property": "point defect", "of": {"defect": "O on P's site"}, "method": {"name": "DD-RSH-CAM supercell at one k-point, with the atoms held where r²SCAN+rVV10 left them after a search in PBEsol, and corrected for its size", "program": "VASP 6.6.1, with our DFT code for the band gap and the permittivities, and pydefect 0.10.1 for the correction", "known_error": "Seventeen donors' levels were 0.19 eV from measured ones on average, but the six deeper than 0.1 eV were 0.4 off and the worst 1.7."}, "notes": ["Those differ slightly, which adds to the error of any difference between the runs, and can by itself fail a check.", "A shallow level's depth isn't the hybrid's own, since the model takes its mass and permittivity from the study in r²SCAN."], "caution": "Some of these results are doubtful; see the notes after them.", "structure": {"cell": {"a": 12.114}, "sites": [["In", "16e", 0.1251, 0.1251, 0.1251], ["In", "16e", 0.6228, 0.6228, 0.6228], ["As", "4a", 0, 0, 0], ["As", "24g", 0.5004, 0.25, 0.25], ["P", "4b", 0.5, 0.5, 0.5]], "relaxed_in": "r²SCAN+rVV10", "starting_structure": "an ordered model of a disordered alloy, made by putting other elements into a structure from the Materials Project or the Crystallography Open Database and relaxing it with the learned potential PET-OMat"}, "values": {"host_band_gap_eV": 0.58, "stable_charges": [1, 0], "further_charges_may_be_stable": true, "transition_levels": [{"charges": "+1/0", "above_valence_band_eV": 0.58, "below_conduction_band_eV": 0.0, "kind": "shallow donor"}]}, "ground_state": {"method": "r²SCAN+rVV10", "program": "our DFT code", "energy_above_hull_meV_per_atom": 2, "magnetic_order": "none"}, "notes_on_the_results": {"notes": ["Charges from +1 to −1 were calculated, in a supercell of 64 atoms whose images lie 12.1 Å apart. There, at one mean-value k-point, away from Γ, VASP relaxed seven defect structures with PBEsol, and then, with r²SCAN+rVV10, the best at each charge that the defect held. A relaxation stops, often at its first step in the second functional, once it is predicted to gain under 4 meV more in the first or 8 meV in the second, and that gain is counted. One that runs out of steps may have up to 50 meV left. The size correction (after Kumagai and Oba) uses a static permittivity of 14.5, from our DFT code's perturbation theory with r²SCAN. That functional gives this crystal a direct gap of only 0.26 eV, so the permittivity is a rough one, from a coarse k-mesh that avoids the points of high symmetry.", "VASP then ran DD-RSH-CAM on three of the defect's structures and on the perfect cell, with the atoms held. Those are the states that were stable in r²SCAN or might become so, and the hybrid hasn't tested any other charge. The valence-band top is the perfect cell's highest level, moved by r²SCAN's step from its k-point to the true top, and the gap of 0.6 eV is DD-RSH-CAM's by our DFT code. DD-RSH-CAM's share of exact exchange falls from 100% at short range to 8% at long range, which is the inverse of the crystal's electronic permittivity, and is half way between at 0.4 Å.", "As the Fermi level rises through the gap, the defect's charge goes from +1 to 0. (+1/0) is shallow: no deeper state of its electron was found, and a hydrogen-like model with a calculated band mass of 0.051 free-electron masses binds it by under 0.01 eV. No negative state was found to be stable in the gap (though the crossing (+1/−1) lies only 0.24 eV inside the conduction band).", "Counting from the valence-band top, the study from r²SCAN+rVV10's energies, in HSE06's gap of 0.5 eV, has (+1/0) shallow, under 0.01 eV from the conduction-band bottom by a hydrogen-like model. Not all of that study's levels are settled.", "At a charge of +1, it has 4 In at 2.36 Å, where P had 4 In at 2.58 Å.", "A DX centre isn't ruled out, since the search has missed that deep state of charge −1 in other such donors. With so narrow a gap in r²SCAN the bands are far from parabolic, so the band mass is rough, and so is a shallow level's depth. Only the nearest neighbours are listed, so longer bonds may be left out.", "The remaining notes are on the crystal's structure and ground state.", "In r²SCAN+rVV10, a gap as narrow as this crystal's is often half the real one, or less."]}, "run_times": {"this_property": ["Our DFT code, r²SCAN DFPT permittivity and Born charges with their ground state (16 atoms, 5×5×5 k-mesh, 5×5×5 k-mesh for the density and further k-points of its own for the field's response): 91 s on 16 vCPUs (AMD EPYC).", "Our DFT code, RPA@r²SCAN dielectric matrix at one q-point with its ground state (16 atoms, 1 k-point, 1,854 empty bands, 150 eV screening cutoff): 42 s on 16 vCPUs (AMD EPYC).", "Our DFT code, DD-RSH-CAM single point (16 atoms, 4×4×4 k-mesh): 2.1 min on 16 vCPUs (AMD EPYC).", "Our DFT code, DD-RSH-CAM's screened stand-in single point with band energies (16 atoms, 4×4×4 k-mesh, bands at 2 k-points): 2.5 min on 16 vCPUs (AMD EPYC).", "Our DFT code, r²SCAN single point, 2 runs (16 atoms): 9 s (3×3×3 k-mesh) and 18 s (5×5×5 k-mesh) on 4 vCPUs (AMD EPYC).", "Our DFT code, r²SCAN single point with band energies (16 atoms, 4×4×4 k-mesh, bands at 32 k-points): 14 s on 16 vCPUs (AMD EPYC).", "Our DFT code, r²SCAN single point with band energies, 3 runs (16 atoms, 4×4×4 k-mesh): from 13 s (bands at 2 k-points) to 17 s (bands at 4 k-points) on 4 vCPUs (AMD EPYC), summing to 45 s.", "Our DFT code, HSE06 single point (16 atoms, 4×4×4 k-mesh): 1.7 min on 16 vCPUs (AMD EPYC).", "Our DFT code, HSE06 single point with band energies (16 atoms, 4×4×4 k-mesh, bands at 2 k-points): 2.8 min on 16 vCPUs (AMD EPYC).", "Our DFT code, r²SCAN DFPT permittivity and Born charges with their ground state (16 atoms, 3×3×3 k-mesh): 91 s on 16 vCPUs (AMD EPYC).", "Our DFT code, r²SCAN DFPT Γ-point phonons with their ground state (16 atoms, 3×3×3 k-mesh): 12 min on 16 vCPUs (AMD EPYC).", "pydefect, finite-size charge corrections, 9 runs: 2 to 3 s each on 4 vCPUs (Intel Xeon), summing to 21 s.", "Its runs, timed or not, include those on the perfect crystal, and the semilocal search for the defect's structures."]}}